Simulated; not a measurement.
{"formula": "PbMnO3", "space_group": "P2/c", "property": "band gap", "method": {"name": "HSE06, without phonons or spin–orbit coupling", "program": "dft", "known_error": "In our tests HSE06 and r²SCAN disagreed on which magnets are half-metals, as on Co₂MnSi and Co₂FeSi, and we have no test of one spin's gap against measurement."}, "notes": ["HSE06 exaggerates a metal's splitting of the spins, and can make a half-metal of one that really has no such gap, or no moments.", "The calculation keeps the crystal's symmetry, so it could miss a gap that needs orbitals or charges to order, or atoms to pair.", "The remaining notes are on the crystal's structure and ground state.", "r²SCAN+U+rVV10 can choose the wrong magnetic order, or give one to a crystal that really has none."], "caution": "The crystal's structure or ground state is in some doubt; see the notes after the results.", "values": {"band_gap_eV": 0.0, "gap_of_one_spin_eV": 1.85, "sizes_of_the_largest_moments_within_atomic_spheres_μB": {"Mn": 3.02, "O": 0.15}}, "structure": {"cell": {"a": 9.96, "b": 5.699, "c": 5.247, "beta": 80.08}, "sites": [["Pb", "4g", 0.3742, 0.25, 0.541], ["Mn", "2e", 0, 0.1255, 0.25], ["Mn", "2e", 0, 0.6252, 0.25], ["O", "2f", 0.5, 0.0024, 0.25], ["O", "2f", 0.5, 0.5023, 0.25], ["O", "4g", 0.0965, 0.1231, 0.8882], ["O", "4g", 0.0972, 0.3756, 0.3795]], "relaxed_in": "r²SCAN+U+rVV10 (U = 1.7 eV on Mn)", "starting_structure": "a calculated one from the Materials Project"}, "ground_state": {"method": "r²SCAN+U+rVV10", "program": "dft", "energy_above_hull_meV_per_atom": 127, "band_gap_eV": 0.0, "band_gap_with_spin_orbit_eV": 0.0, "magnetic_order": "ferromagnetic"}, "notes_on_the_results": {"notes": ["It is a half-metal in HSE06: the minority spin has a gap of 1.85 eV, with the Fermi level about 0.3 eV above the gap's lower edge.", "In r²SCAN+U+rVV10 it isn't a half-metal.", "The remaining notes are on the crystal's structure and ground state.", "The crystal lies 127 meV per atom above another structure of this formula, one from Alexandria in space group R-3.", "The crystal comes out as a metal with its U, which suits insulators: a U favours moments, and an order of charges or orbitals that would open a gap can be missed."]}, "run_times": {"this_property": ["HSE06 single point with band energies (20 atoms, 60 k-points, bands at 15 k-points, spin-polarised): 2.0 min on 16 vCPUs (AMD EPYC).", "HSE06 single point with band energies (20 atoms, 60 k-points, bands at 15 k-points, spin-polarised): 79 s on 32 vCPUs (AMD EPYC).", "PBEsol+U single point, 6 runs (20 atoms, 12 k-points, spin-polarised): 12 to 19 s each on 4 vCPUs (AMD EPYC), summing to 88 s.", "PBEsol+U search for the lowest filling of the orbitals (20 atoms, 12 k-points, spin-polarised, light settings): 68 s on 4 vCPUs (AMD EPYC).", "Together these used 85 vCPU-minutes."]}}